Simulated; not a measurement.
{"formula": "HfTiCl6", "space_group": "P-31c", "property": "relaxed structure and formation energy", "method": {"name": "r²SCAN+U+rVV10 (U = 1.4 eV on Ti)", "program": "dft", "known_error": "On oxides and halides with a U in our tests, it missed measured formation enthalpies by 0.03 eV per atom and volumes by 2% on average. Its competing phases and elements may have used any of our builds. Put on one zero, their energies agreed within 0.13 meV per atom in nine of ten, but about one magnetic run in fifty ended in another state."}, "notes": ["A learned potential took the relaxation's first steps, and DFT finished it. No distortion of lower symmetry was looked for, except any that an order of spins or orbitals brings, so the crystal may be unstable against one.", "The values with spin–orbit coupling rest on a further run, with no atom moved and the spins started along c. All the others leave it out.", "The hull is built from a list of measured and predicted phases of these elements, in the same method. Most of those were relaxed by a learned potential and then loosely by DFT, which in a few left the potential's cell as it was.", "The energies of the metals with a U, and of O₂, F₂ and Cl₂, each have a shift that is fitted to measured formation enthalpies.", "Through its 6 Cl, Hf shares edges with 3 Ti. Through its 6 Cl, Ti shares edges with 3 Hf.", "The formation energy is relative to hcp Hf, Ti's fitted energy and Cl₂'s fitted energy.", "Our list of phases has no other structure of this formula, so none was compared.", "Its gap is called direct or indirect in the zone of the magnetic cell, which is twice as large as the crystal's primitive cell and folds its bands.", "In our tests on five chlorides and bromides, the gap in r²SCAN with a U was up to 1.5 eV too narrow.", "r²SCAN+U+rVV10 can choose the wrong magnetic order, or give one to a crystal that really has none."], "caution": "Some of these results are doubtful; see the notes after them.", "values": {"formation_energy_eV_per_atom": -2.022, "energy_above_hull_meV_per_atom": 0, "band_gap_eV": 1.5, "gap_is_direct": false, "least_direct_gap_eV": 1.52, "density_g_per_cm3": 3.64, "volume_Å3_per_atom": 25.0, "magnetic_order": "antiferromagnetic", "kind_of_order_is_decided_in_this_method": true, "net_moment_μB_per_formula_unit": 0.0, "formation_energy_with_spin_orbit_eV_per_atom": -2.02, "band_gap_with_spin_orbit_eV": 1.48, "dimensions_of_bonding": 2, "is_polar": false, "nearest_neighbours_Å": {"Hf–Cl": 2.46, "Ti–Cl": 2.55}, "neighbours": {"Hf": "6 Cl at 2.46 Å [HfCl₆ octahedron]", "Ti": "6 Cl at 2.55 Å [TiCl₆ octahedron, angles 85 to 92°]", "Cl": "1 Hf at 2.46 Å and 1 Ti at 2.55 Å (Hf–Cl–Ti 93°)"}, "shortest_distances_of_other_pairs_Å": {"Hf–Ti": 3.63}, "lowest_mixture_of_other_formulas": [{"formula": "HfCl4", "space_group": "P2/c", "share_of_atoms": 0.625, "formation_energy_eV_per_atom": -2.079, "structure_is_from": "the Materials Project"}, {"formula": "TiCl2", "space_group": "P-3m1", "share_of_atoms": 0.375, "formation_energy_eV_per_atom": -1.881, "structure_is_from": "the Materials Project"}], "energy_above_that_mixture_meV_per_atom": -17}, "structure": {"cell": {"a": 6.293, "c": 11.664}, "sites": [["Hf", "2c", "1/3", "2/3", 0.25], ["Ti", "2a", 0, 0, 0.25], ["Cl", "12i", 0.0151, 0.3444, 0.1292]], "relaxed_in": "r²SCAN+U+rVV10 (U = 1.4 eV on Ti)", "before_relaxation": {"source": "a calculated one from the Open Quantum Materials Database", "space_group": "P-31c", "cell": {"a": 6.194, "c": 12.105}, "sites": [["Hf", "2c", "1/3", "2/3", 0.25], ["Ti", "2a", 0, 0, 0.25], ["Cl", "12i", 0.015, 0.3351, 0.1309]]}}, "notes_on_the_results": {"notes": ["The strongest bonds, judged by their lengths, form layers, and the shortest contact between those is Cl–Cl at 3.65 Å.", "Occupations of the d shells' natural orbitals, out of 1 for each spin, with U = 1.4 eV on Ti: Ti, majority 0.96 × 2, 0.15 × 2, 0.05 and minority 0.13 × 2, 0.04 × 3.", "The electrons with a U may settle in several states, and this is the lowest that a search found in this cell."]}, "run_times": {"relaxation_and_ground_state": ["The learned potential PET-MAD, first guess at the structure, which DFT may not use (16 atoms): 11 s on 4 vCPUs (Intel Xeon).", "r²SCAN+U+rVV10 single point (16 atoms, 32 k-points, spin-polarised): 81 s on 4 vCPUs (Intel Xeon).", "r²SCAN+U+rVV10 search for the lowest filling of the orbitals, 2 runs (spin-polarised, light settings): 85 s (32 atoms, 4 k-points) and 3.9 min (16 atoms, 12 k-points) on 4 vCPUs (Intel Xeon).", "r²SCAN+U+rVV10 single point, 4 runs (16 atoms, 32 k-points): from 15 s (light settings) to 31 s (spin-polarised) on 4 vCPUs (Intel Xeon), summing to 96 s.", "r²SCAN+U+rVV10 single point, 6 runs (32 atoms, spin-polarised, light settings): from 12 s (12 k-points) to 33 s (16 k-points) on 16 vCPUs (Intel Xeon), summing to 2.3 min.", "r²SCAN+U+rVV10 relaxation, 3 runs (spin-polarised): from 25 s (16 atoms, 144 k-points, 2 steps) to 66 s (32 atoms, 72 k-points, 2 steps) on 16 vCPUs (Intel Xeon), summing to 2.3 min.", "r²SCAN+U+rVV10 single point with band energies, 4 runs (32 atoms, spin-polarised): from 51 s (8 k-points, bands at 13 k-points) to 3.2 min (72 k-points, bands at 61 k-points) on 16 vCPUs (Intel Xeon), summing to 8.1 min.", "r²SCAN+U+rVV10+SOC single point with band energies (32 atoms, 8 k-points, bands at 13 k-points): 1.9 min on 16 vCPUs (Intel Xeon).", "Together these used 4.4 vCPU-hours."]}}